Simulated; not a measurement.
{"formula": "PtCu12Au3", "space_group": "P4/mmm", "property": "relaxed structure and formation energy", "method": {"name": "r²SCAN", "program": "dft", "known_error": "On alloys and other crystals with few anions or none in our tests, it missed measured formation enthalpies by 0.05 eV per atom and volumes by 1.5% on average. Its competing phases and elements may have used any of our builds. Put on one zero, their energies agreed within 0.13 meV per atom in nine of ten, but about one magnetic run in fifty ended in another state."}, "notes": ["A learned potential took the relaxation's first steps, and DFT finished it. No distortion of lower symmetry was looked for, except any that an order of spins or orbitals brings, so the crystal may be unstable against one.", "The values with spin–orbit coupling rest on a further run, with no atom moved. All the others leave it out.", "The hull is built from a list of measured and predicted phases of these elements, in the same method. Most of those were relaxed by a learned potential and then loosely by DFT, which in a few left the potential's cell as it was.", "In our tests the cohesive energies of 22 transition metals missed by 0.4 eV per atom on average, and a compound carries its elements' errors in proportion.", "The states at the Fermi level are averaged over about 0.1 eV.", "A label such as Cu1 counts that element's sites, in the structure's order.", "The formation energy is relative to fcc Pt, fcc Cu and fcc Au.", "Our list of phases has no other structure of this formula, so none was compared."], "structure": {"cell": {"a": 3.727, "c": 14.831}, "sites": [["Pt", "1a", 0, 0, 0], ["Cu", "1c", 0.5, 0.5, 0], ["Cu", "1d", 0.5, 0.5, 0.5], ["Cu", "2h", 0.5, 0.5, 0.2475], ["Cu", "4i", 0, 0.5, 0.1216], ["Cu", "4i", 0, 0.5, 0.3738], ["Au", "1b", 0, 0, 0.5], ["Au", "2g", 0, 0, 0.2478]], "relaxed_in": "r²SCAN", "before_relaxation": {"source": "a calculated one from the Alexandria database", "space_group": "P4/mmm", "cell": {"a": 3.758, "c": 15.164}, "sites": [["Pt", "1a", 0, 0, 0], ["Cu", "1c", 0.5, 0.5, 0], ["Cu", "1d", 0.5, 0.5, 0.5], ["Cu", "2h", 0.5, 0.5, 0.2472], ["Cu", "4i", 0, 0.5, 0.1211], ["Cu", "4i", 0, 0.5, 0.3735], ["Au", "1b", 0, 0, 0.5], ["Au", "2g", 0, 0, 0.2475]]}}, "values": {"formation_energy_eV_per_atom": -0.077, "energy_above_hull_meV_per_atom": 0, "cohesive_energy_eV_per_atom": 3.99, "band_gap_eV": 0.0, "states_at_fermi_level_per_eV_per_atom": 0.23, "unenhanced_sommerfeld_coefficient_mJ_per_K2_per_mol_of_atoms": 0.54, "density_g_per_cm3": 12.48, "volume_Å3_per_atom": 12.88, "magnetic_order": "none", "formation_energy_with_spin_orbit_eV_per_atom": -0.084, "band_gap_with_spin_orbit_eV": 0.0, "states_at_fermi_level_with_spin_orbit_per_eV_per_atom": 0.23, "dimensions_of_bonding": 3, "is_polar": false, "nearest_neighbours_Å": {"Cu–Cu": 2.59, "Pt–Cu": 2.59, "Cu–Au": 2.64}, "neighbours": {"Pt": "12 Cu (8 at 2.59 and 4 at 2.64 Å) [cuboctahedron]", "Cu1": "8 Cu at 2.59 Å and 4 Pt at 2.64 Å [cuboctahedron]", "Cu2, Cu3 and Cu5": "4 Au at 2.64 Å and 8 Cu at 2.64 Å [cuboctahedron]", "Cu4": "2 Pt at 2.59 Å, 8 Cu (2 at 2.59 and 6 at 2.64 Å) and 2 Au at 2.64 Å [cuboctahedron]", "Au1 and Au2": "12 Cu at 2.64 Å [cuboctahedron]"}, "shortest_distances_of_other_pairs_Å": {"Pt–Au": 3.68, "Pt–Pt": 3.73, "Au–Au": 3.73}, "lowest_mixture_of_other_formulas": [{"formula": "PtCu15Au4", "space_group": "P4/mmm", "share_of_atoms": 0.833, "formation_energy_eV_per_atom": -0.07, "structure_is_from": "Alexandria"}, {"formula": "PtCu6Au", "space_group": "P4/mmm", "share_of_atoms": 0.167, "formation_energy_eV_per_atom": -0.112, "structure_is_from": "Alexandria"}], "energy_above_that_mixture_meV_per_atom": 0}, "notes_on_the_results": {"notes": ["The relaxed crystal is itself among the listed phases, one from Alexandria.", "No lower state came from starting with parallel spins."]}, "run_times": {"relaxation_and_ground_state": ["The learned potential PET-MAD, first guess at the structure, which DFT may not use (16 atoms): 8 s on 4 vCPUs (Intel Xeon).", "r²SCAN single point, 4 runs (16 atoms): from 23 s (50 k-points, spin-polarised) to 62 s (196 k-points, spin-polarised, light settings) on 4 vCPUs (Intel Xeon), summing to 2.8 min.", "r²SCAN single point (16 atoms, 972 k-points): 12 s on 16 vCPUs (AMD EPYC).", "r²SCAN relaxation, 2 runs (16 atoms, 7 steps): 19 s (196 k-points) and 52 s (972 k-points) on 16 vCPUs (Intel Xeon).", "r²SCAN single point with band energies (16 atoms, 256 k-points, bands at 123 k-points): 24 s on 16 vCPUs (Intel Xeon).", "r²SCAN single point with density of states (16 atoms, 98 k-points, 784-point k-mesh for the density of states): 11 s on 16 vCPUs (AMD EPYC).", "r²SCAN+SOC single point with density of states (16 atoms, 98 k-points, 784-point k-mesh for the density of states): 38 s on 16 vCPUs (AMD EPYC).", "Together these used 53 vCPU-minutes."]}}